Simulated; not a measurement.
{"formula": "BN", "crystal": "cubic BN", "space_group": "F-43m", "property": "how much a point defect lowers the lattice thermal conductivity", "of": {"defect": "Fe on B's site", "site": "4a (0, 0, 0)", "charge": -1, "unpaired_electrons": 4, "guest's_distance_from_that_site_in_r²SCAN_Å": 0.0, "masses_amu": {"Fe": 55.8, "B": 10.8}, "1e20_per_cm3_as_percent_of_the_atoms": 0.059}, "series": ["Defects on B's site in cubic BN, at a charge of −1, as scatterers of heat", "Fe on B's site in cubic BN, at each charge, as a scatterer of heat", "Fe on B's site in different crystals, at a charge of −1, as a scatterer of heat"], "method": {"programs": "VASP 6.6.1 for the forces, phono3py 4.13 for three-phonon scattering and the Boltzmann equation, FourPhonon 1.3 for four-phonon scattering, and our own scripts for the sum over the three lowest branches, isotope scattering (by Tamura's formula), relaxations, force constants and T-matrix", "steps": ["The defect's spin and starting structure were taken from a separate search of ours in VASP, among several structures. By that search's energies in r²SCAN, set against HSE06's band edges, this is its stable charge for Fermi levels from 3.57 to 5.75 eV above the valence-band top, in a gap of 5.79 eV.", "It was relaxed in r²SCAN in supercells of 64 and 216 sites, and from r²SCAN's structure in HSE06 and in PBEsol in 64, each at that method's own lattice constants, in a uniform background charge, with its spin held. Since one k-point can distort a defect in the small supercell, r²SCAN relaxed it there with 4 symmetric ones, and the force that one alone then leaves was taken out of the other two methods' relaxations. Its distances and stretching constants are given for the large supercell in r²SCAN, and for the small one in the other two.", "In each of those, force constants were calculated for the guest and its first neighbours, and for any far-moved or spin-bearing atoms and their neighbours, by moves of ±0.02 Å, with symmetry used for equivalent atoms. In r²SCAN's small supercell that was done for the nearest 17 atoms, out to about the second neighbours, and every method takes the outer ones' part from there. HSE06 and PBEsol take the change from the small supercell to the large one from r²SCAN. Further out, to about 7 Å, the change in the force constants comes from the defect's strain and the pure crystal's third-order constants.", "Each phonon's rate of scattering is the T-matrix's, which holds to all orders for one defect in an endless crystal (after Mingo and others, 2010). It's averaged over the defect's orientations, multiplied by the concentration, and added to the phonon's other rates. A rate that is given for a frequency is a weighted mean over the phonons within about 12% of it, each scaled to it as the fourth power (or within about 20% and as the square, for the pure crystal's). So near a sharp resonance it can be far from the rate at that very frequency. Mass and bonds interfere, so their separate parts don't add up to the whole. A resonance here is a frequency at which one scattering channel's phase shift rises through an odd multiple of π/2, where that channel scatters as strongly as it can. It may be sharp or very broad, and is counted only if the shift goes on by at least 0.1π before it falls back. The shifts are found with the crystal's spectrum smoothed over about 0.2% of its highest frequency, so a resonance that needs a sharper feature of that spectrum, such as a flat band's edge, isn't counted. In 200 tests on coarser grids of frequencies and wavevectors, 96% gave the same result within 3%. In the others the lowest resonance moved by up to 60%, or was found on only one grid.", "The pure crystal was relaxed in each method, at 0 K and with no thermal expansion. HSE06's was relaxed in r²SCAN with the hybrid's change in the forces and stress added, as found in a supercell of 64 atoms.", "Its harmonic force constants come from moving each atom by ±0.02 Å, in r²SCAN in a supercell of 216 atoms. HSE06's and PBEsol's are those, plus the method's own difference from r²SCAN in 64 atoms. Each supercell has one k-point, away from Γ, and a cutoff of 420 eV. The dipoles' long-range part has VASP's Born charges in PBEsol, and the electronic permittivity in r²SCAN from our DFT code. It's multiplied by 0.97 in HSE06 and 0.83 in PBEsol, as fitted to their distant force constants.", "Its third- and fourth-order constants were fitted to the forces in small, randomly shaken supercells, in r²SCAN and in PBEsol. HSE06 has no fit of its own. It takes r²SCAN's, with the third order multiplied by 1.06, the ratio of the two methods' cubic forces in one shaken supercell.", "The conductivity is the lattice's alone, with three-phonon, four-phonon and natural isotope scattering, and is a mean over directions unless one is named. Relaxation times were summed over a mesh of 29,791 wavevectors, except in the three lowest branches, which our own script summed over 6,000 distinct ones that crowd towards Γ. There the three- and four-phonon rates are interpolated, with the three-phonon ones near Γ calculated on meshes two and four times as fine. For longer waves than were calculated, both are taken to fall as the square of the frequency. What the full solution of the Boltzmann equation adds to the relaxation times' result was taken from a mesh of 9,261 wavevectors, and the tunnelling between branches was added."], "known_error": "This method missed our pass mark against measurements at 300 K. For 11 impurities that give few free carriers, r²SCAN's added thermal resistivity is typically off by a factor of 1.6, either way, where the mark was 1.5. The worst three are off by 2.5 to 3, and the conductivity itself typically by 22%. Of 21 pairs of their samples that differ clearly, 15 are in the right order. A twelfth impurity gave no result. It's much worse for dopants that give free carriers. For five in Si, 3C-SiC and GaN, the measured added resistivity is typically four times r²SCAN's, and can be far more, probably because the carriers' own scattering is left out. So these values aren't those of a crystal with that many free carriers. The change in the force constants is cut off beyond the nearest atoms, in every method alike. Against r²SCAN's own forces for a frozen sound wave, on ten dopants, that put the bonds' part of the scattering off by about 10% in the middle of the acoustic band, and by a typical factor of 1.5 (2.7 at worst) at the lowest frequencies tested, either way. Against published calculations of 12 defects, r²SCAN's added resistivity is within 40% for nine. For three shallow dopants it's about two to four times smaller than theirs, which we haven't explained."}, "results": {"r²SCAN": {"mean_conductivity_at_300_K_without_free_carriers_W_per_m_K": {"pure": 788, "1e17 per cm³": 784, "1e18 per cm³": 757, "1e19 per cm³": 621, "1e20 per cm³": 313, "1e21 per cm³": 97.4}, "defects_per_cm3_that_lower_it_by": {"a tenth": 3.2e+18, "half": 5.7e+19}, "with_1e20_defects_per_cm3": {"fall_at_300_K_percent": 60, "added_thermal_resistivity_at_300_K_m_K_per_kW": 1.9, "conductivity_at_300_K_with_part_of_the_scattering_W_per_m_K": {"the change of mass alone": 357, "the change of the bonds alone": 379}, "other_conductivities_W_per_m_K": {"at 200 K": {"pure": 1530, "with_defects": 456}, "at 400 K": {"pure": 588, "with_defects": 281}, "at 600 K": {"pure": 414, "with_defects": 241}, "with boundaries that limit free paths to 20 nm, at 300 K": {"pure": 67.5, "with_defects": 55.2}, "with boundaries that limit free paths to 100 nm, at 300 K": {"pure": 216, "with_defects": 130}, "with boundaries that limit free paths to 1000 nm, at 300 K": {"pure": 535, "with_defects": 216}}, "below_which_half_of_the_heat_is_carried_by_relaxation_times_at_300_K": {"frequency_THz": {"pure": 11}, "free_path_nm": {"pure": 270}}, "mean_scattering_rates_of_phonons_at_300_K_per_ns": {"3 THz": {"by_the_defects": 0.76, "by_their_mass_alone": 0.34, "by_their_bonds_alone": 0.18, "in_the_pure_crystal": 5.4}, "4 THz": {"by_the_defects": 4.5, "by_their_mass_alone": 1.3, "by_their_bonds_alone": 0.62, "in_the_pure_crystal": 9.0}, "6 THz": {"by_the_defects": 550, "by_their_mass_alone": 12, "by_their_bonds_alone": 4.2, "in_the_pure_crystal": 19}, "8 THz": {"by_the_defects": 190, "by_their_mass_alone": 120, "by_their_bonds_alone": 26, "in_the_pure_crystal": 27}, "12 THz": {"by_the_defects": 79, "by_their_mass_alone": 160, "by_their_bonds_alone": 210, "in_the_pure_crystal": 39}, "16 THz": {"by_the_defects": 120, "by_their_mass_alone": 69, "by_their_bonds_alone": 140, "in_the_pure_crystal": 69}}}, "lowest_resonance": {"frequency_THz": 5.9}, "the_guest's_neighbours": [{"to": "4 N", "distance_Å": 1.83, "stretching_constant_eV_per_Å2": 19.8}], "B's_neighbours_in_the_pure_crystal": [{"to": "4 N", "distance_Å": 1.56, "stretching_constant_eV_per_Å2": 9.3}], "principal_stiffnesses_against_moving_that_atom_alone_eV_per_Å2": {"Fe": [24.9, 24.9, 34.7], "B in the pure crystal": [33.1, 33.1, 33.1]}}, "HSE06": {"no_result": "No steady minimum was found in HSE06, in the small supercell. The last of the 3 structures whose force constants were calculated had another state of the electrons when it was calculated again from fresh orbitals. "}, "PBEsol": {"no_result": "Relaxed in PBEsol, in the small supercell, its highest filled level lies only 0.01 eV below the lowest empty one of that spin. Its vibrations would then mix those levels, which force constants don't describe."}}, "agreement": "Fewer than two methods gave a result, so there's nothing to compare.", "structure": {"host": {"cell_in_Å": {"r²SCAN": {"a": 3.613}, "HSE06": {"a": 3.597}, "PBEsol": {"a": 3.607}}, "sites_in_r²SCAN": [["B", "4a", 0.0, 0.0, 0.0], ["N", "4c", 0.25, 0.25, 0.25]], "starting_structure": "a measured one from the Crystallography Open Database"}, "the_guest's_place_in_r²SCAN_as_fractions_of_the_cell": [0.0, 0.0, 0.0], "nearby_atoms_in_r²SCAN_in_Å_from_the_guest_with_x_along_a_and_y_in_the_plane_of_a_and_b": [["Fe", 0.0, 0.0, 0.0], ["N", 1.05, 1.07, 1.05], ["N", -1.05, -1.07, 1.05], ["N", -1.05, 1.07, -1.05], ["N", 1.05, -1.07, -1.05], ["B", -1.83, -0.03, 1.83], ["B", -1.83, 0.03, -1.83], ["B", 1.83, 0.03, 1.83], ["B", 1.83, -0.03, -1.83], ["B", 1.84, 1.84, 0.03], ["B", -1.83, -1.84, 0.03], ["B", -0.03, 1.84, -1.84], ["B", -0.03, -1.84, 1.83], ["B", 1.84, -1.84, -0.03], ["B", 0.03, -1.84, -1.84], ["B", -1.83, 1.84, -0.03], ["B", 0.03, 1.84, 1.83]]}, "notes": {"on all the methods": ["These values are for this defect alone, spread at random, with no clusters or precipitates. The higher concentrations may be far more than the crystal can dissolve.", "A charged defect comes with free carriers or with other defects that balance its charge, and their own scattering is left out, as is any heat that carriers conduct. For a shallow dopant, the free carriers can scatter more than the dopant does.", "The charge's pull on the ions is included only within the supercell. In 16 tests in r²SCAN, carrying it on to 11 Å by Coulomb's law typically raised the added resistivity by about 10% (from −4 to +21%), so it's probably a little low here, unless other charges screen that pull. The rates at the lowest frequencies typically rose by half, and at most nearly threefold, while some others fell. In 56 more tests it moved the lowest resonance by over 10% in about a tenth, and at most by a factor of two.", "Scattering by the defect's spin, or by its hopping between equivalent distortions, is left out.", "Spin–orbit coupling is left out.", "In r²SCAN, the added resistivity at 1e20 per cm³ changes by 1.8% without the finest mesh of wavevectors, by relaxation times, and by 3% if the second neighbours' own force constants come from the strain alone.", "In the small supercell, one k-point leaves a force of up to 0.47 eV/Å in r²SCAN on the structure that was relaxed with several. So the defect feels its periodic images strongly there, and the other methods' differences from r²SCAN are less sure.", "The pure crystal's own force constants and scattering rates were calculated once beforehand, in 86 core-hours, which the runs below leave out.", "VASP prints its BRMIX warning once in a charged cell's first, rough run, since that starts from neutral atoms' density. That one is harmless."], "on r²SCAN": ["Its own relaxation ended with its electrons in a state that a run from fresh orbitals didn't find. Relaxed again from fresh orbitals, it ended 0.000 eV lower, and that is the structure used."]}, "run_times": ["r²SCAN relaxation in VASP, 7 runs (64 to 216 atoms): 475 to 1,928 s each on 32 vCPUs (AMD EPYC, Intel Xeon).", "r²SCAN relaxation in VASP (64 atoms): 86 s on 16 vCPUs (Intel Xeon).", "r²SCAN force constants in VASP (64 atoms): 796 s on 16 vCPUs (Intel Xeon).", "the change in the force constants, and the supercell's stability, 2 runs: 2 to 3 s each on 4 vCPUs (AMD EPYC).", "r²SCAN force constants in VASP, 4 runs (216 atoms): 1,466 to 2,784 s each on 32 vCPUs (AMD EPYC, Intel Xeon).", "the T-matrix, and the Boltzmann equation in phono3py: 419 s on 16 vCPUs (AMD EPYC).", "the scattering's phase shifts, for any resonances: 79 s on 16 vCPUs (AMD EPYC).", "HSE06 relaxation in VASP, 2 runs (64 atoms): 173 to 260 s each on 16 vCPUs (Intel Xeon).", "HSE06 single point, with the orbitals' phases, in VASP, 2 runs (64 atoms): 162 to 178 s each on 16 vCPUs (AMD EPYC, Intel Xeon).", "HSE06 force constants in VASP, 2 runs (64 atoms): 10,107 to 10,888 s each on 16 vCPUs (AMD EPYC, Intel Xeon).", "PBEsol relaxation in VASP (64 atoms): 496 s on 16 vCPUs (AMD EPYC)."]}